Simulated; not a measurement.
{"formula": "YMnCo", "space_group": "Imma", "property": "electric field gradients and quadrupole couplings", "method": {"name": "r²SCAN", "program": "dft", "known_error": "In our tests on 74 crystals, none a known magnet or with a U, 83 quadrupole couplings lay typically 10% from the measured ones, but small ones can be far off, and in four salts with nearly degenerate d orbitals Fe's Mössbauer splittings were mostly 1.6 to 3 times too large."}, "notes": ["The gradients are for atoms at rest. Vzz is the tensor's principal value of largest size. A coupling is the size of eQVzz/h, for the isotope's tabulated quadrupole moment Q (Stone, IAEA, INDC(NDS)-0833, 2021).", "The gradients are those of the magnetic state, whose order, uneven filling of the orbitals or slight distortion can give a site a gradient or an asymmetry that the structure's symmetry forbids. Where it makes a site's atoms differ, the largest is given. An NQR line leaves out the hyperfine field of that order, which would split it.", "The remaining notes are on the crystal's structure and ground state.", "r²SCAN puts the magnetic metals Cr, Fe and Co too low in energy beside many of their compounds, so one that has been made can seem unstable, most of all where that element is among its competing phases.", "r²SCAN can give a metal moments that are too large, or that the real one lacks, and can choose the wrong order.", "r²SCAN's large moments on Mn made several metals' volumes over 5% too large in our tests."], "caution": "Some of these results are doubtful; see the notes after them.", "structure": {"cell": {"a": 5.198, "b": 5.528, "c": 7.121}, "sites": [["Y", "4e", 0, 0.25, 0.6157], ["Mn", "4a", 0, 0, 0], ["Co", "4c", 0.25, 0.25, 0.25]], "relaxed_in": "r²SCAN", "starting_structure": "a calculated one from the Materials Project"}, "values": {"sites": {"Y": {"Vzz_1e21_V_per_m2": -0.67, "asymmetry": 0.94}, "Mn": {"Vzz_1e21_V_per_m2": -6.49, "asymmetry": 0.14, "isotope": "55Mn", "quadrupole_coupling_size_MHz": 51.8, "highest_NQR_line_MHz": 15.5}, "Co": {"Vzz_1e21_V_per_m2": -3.44, "asymmetry": 0.46, "Vzz_axis": "at 32° to its shortest bond (to Mn)", "isotope": "59Co", "quadrupole_coupling_size_MHz": 35.0, "highest_NQR_line_MHz": 7.33}}}, "ground_state": {"method": "r²SCAN", "program": "dft", "energy_above_hull_meV_per_atom": 76, "magnetic_order": "ferromagnetic"}, "notes_on_the_results": {"notes": ["By Löwdin's projections, Co's d orbitals hold 7.82 electrons, and dxy + dx²−y² − (dxz + dyz)/2 − dz² is −0.03, with z along the axis of Vzz. These counts move charge from anions to cations, so they compare only between sites with like neighbours, and to about 0.03 electron. A positive imbalance makes Vzz more positive, but uneven p orbitals, which aren't counted, often outweigh it.", "At Y and Mn, a coarser mesh of k-points may change the gradient by up to a quarter, or by 0.04 × 10²¹ V/m² where it is small.", "Where the asymmetry is near 1, Vzz's sign and axis say little."]}, "run_times": {"this_property": ["r²SCAN single point with electric field gradients, 2 runs (6 atoms, spin-polarised): 41 s (12×12×12 k-mesh) and 80 s (16×16×16 k-mesh) on 16 vCPUs (AMD EPYC).", "r²SCAN single point (6 atoms, 10×10×10 k-mesh, spin-polarised): 31 s on 16 vCPUs (AMD EPYC).", "Together these used 41 vCPU-minutes."]}}